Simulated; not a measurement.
{"formula": "Cs2SrVCl6", "space_group": "Fm-3m", "property": "magnetic ground state among collinear orders", "method": {"name": "r²SCAN+U+rVV10 (U = 1 eV on V)", "program": "dft", "known_error": "On oxides and halides with a U in our tests, it told rightly whether a magnet has a net moment or is an antiferromagnet in 158 of 184, missed measured ordered moments by 0.3 μB on average, and gave an order to 10 of 11 that really have none. Its competing phases and elements may have used any of our builds. Put on one zero, their energies agreed within 0.13 meV per atom in nine of ten, but about one magnetic run in fifty ended in another state."}, "notes": ["The moments are spins alone, and a site's is that within a sphere whose radius is about 0.4 of its atom's shortest bond.", "In our tests on five chlorides and bromides, the gap in r²SCAN with a U was up to 1.5 eV too narrow."], "caution": "Some of these results are doubtful; see the notes after them.", "structure": {"cell": {"a": 10.602}, "sites": [["Cs", "8c", 0.25, 0.25, 0.25], ["Sr", "4a", 0, 0, 0], ["V", "4b", 0.5, 0.5, 0.5], ["Cl", "24e", 0.2652, 0, 0]], "relaxed_in": "r²SCAN+U+rVV10 (U = 1 eV on V)", "starting_structure": "a calculated one from the Alexandria database"}, "values": {"magnetic_order": "antiferromagnetic", "kind_of_order_is_decided_in_this_method": true, "net_moment_μB_per_formula_unit": 0.0, "site_moments_μB": {"V": [2.49, -2.49]}, "list_of_orders": [{"order": "the ground state's order (spins opposed in 2/3 of the V–V pairs at 7.50 Å)", "energy_meV_per_magnetic_atom": -1.5}, {"order": "spins opposed in half of the V–V pairs at 7.50 Å", "energy_meV_per_magnetic_atom": -1.3}, {"order": "parallel spins", "energy_meV_per_magnetic_atom": 0}, {"order": "no moments", "energy_meV_per_magnetic_atom": 3404}]}, "ground_state": {"method": "r²SCAN+U+rVV10", "program": "dft", "energy_above_hull_meV_per_atom": 22}, "notes_on_the_results": {"notes": ["By their coarse meshes of k-points, the list's energies can be several meV off.", "Spins are opposed in 2/3 of the V–V pairs at 7.50 Å and in none at 10.60 Å. The spins form alternating (100) layers, 5.3 Å apart. With its spins parallel, the net moment is 3.00 μB per formula unit, which counts the spin outside the spheres too. The spins lie 7.5 Å or more apart and hardly couple, so they would be paramagnetic at all but the lowest temperatures.", "This is the lowest state found from four collinear starts. The list's distances and energies, per V, are from rougher runs with fewer k-points, on the structure relaxed from parallel spins. With the full k-points, and relaxed only where that promised a gain, this state lies 1.5 meV per V below parallel spins. Relaxing this order promised next to no gain, so its structure is the one to which the parallel start relaxed. In the list, the state at +3404 is a metal."]}}